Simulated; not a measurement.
{"subject": "A step of wet etching: the Al–O bond of [Al(OH)₃–OSi(OH)₃]⁻, attacked in water by H₂O₂, keeping its O–O bond, with 3 further water molecules", "context": "The cluster is a free molecule that stands for one site of a silicate of Al, with no lattice to hold it. A metal starts with at most four neighbours here, fewer than it has in many solids, and so may react far more easily than its film. Its levels include its uptake of water, which is taken to be fast, so they aren't like for like with a nonmetal's. It can take up only the case's own few waters, which it shares with any second metal, so it may still have too few. The etchant is met in peroxide baths. Clusters and etchants are crossed systematically, so this needn't be a workable etch, and one step's rate isn't a film's etch rate.", "cluster_smiles": "O[Si](O)(O)[O:2][Al-:1]([OH])([OH])[OH]", "etchant_smiles": "[OH:3]O", "numbered_atoms": "1 is the centre, 2 leaves it, and 3 or an atom like it attacks. Protons on N, O, S and halogens are free to move, so the names are of the starting forms.", "total_charge": -1, "method": {"search": "A learned potential (OrbMol-v2), with a correction for the solvent that we fitted to DFT, searched at random for the complexes, intermediates and saddles, with protons passing directly or by way of the other molecules. It kept only paths on which the named etchant breaks the named bond, though a water may bind the centre too, and which leave the cluster's other bonds whole. So an attack by another of the molecules, on another bond or on a capping group may be faster. It also left out structures with a further bridge to a metal, which can be much lower. Most of that search ran on a quicker network that we taught to copy the potential, which then refined the lowest. A second search tried more of the waters on each metal, and other ways of sharing them and their protons, at the minima and saddles of the likelier paths, and a third did so again at those that then seemed to decide the barrier. DFT converged those that seemed clearly lower, and ωB97M-V chose among them. B3LYP-D4 binds each of a metal's ligands about 10 kJ/mol more weakly than ωB97M-V. That, and its liking for H₃O⁺, were then allowed for in choosing those forms, the paths and the side wells. All structures are closed shells, so no path by way of radicals, or of the solid's own electrons and holes, was searched.", "structures_and_vibrations": "B3LYP-D4 in PySCF, in a C-PCM continuum of water with SMD's radii (but at least 2 Å for metals), then converged the lowest candidates, followed each saddle downhill to both its ends by relaxations in short steps, and gave the vibrations, by differences of its forces. Its basis is def2-SVP on H to F, and def2-TZVP on heavier atoms without the main groups' f functions, with diffuse functions on N, chalcogens and halogens. Every structure, vibration and energy here is from DFT or beyond. ", "energies": "Final energies are single points by PySCF, in the def2-TZVPD basis with density fitting, in SMD's continuum of water at 25 °C, with SMD18's radii for Br and I and at least 2 Å for each metal. Elements past Kr have def2's scalar-relativistic core potentials, and there is no other relativity, no spin–orbit coupling and no counterpoise correction. The second continuum is C-PCM, with 1.2 times the van der Waals radii (1.32 Å for H, and at least 2.4 Å for metals) and no surface tensions. The values in a vacuum are on the same structures. There most ions with two or more negative charges don't bind their last electrons, which only the basis holds in. CCSD(T) is a composite estimate of its basis limit in a vacuum, with ωB97M-V's solvation energy added: Hartree–Fock in quadruple zeta, MP2's correlation extrapolated from triple and quadruple zeta (both by PySCF), and Psi4's DLPNO-CCSD(T) less its local MP2 in triple zeta, with its normal cut-offs, but for a tight one on pairs and looser ones on triples. The bases are jun-cc-pV(n+d)Z for H, B to F and Al to Cl, cc-pwCVnZ for the d block, and aug-cc-pwCVnZ less its highest diffuse shell for the heavier p block, with core potentials from Cu on. The d block's outer cores and the heavier p block's d shells are correlated, and other cores are frozen. On 14 small reactions of ours, the local approximation was 0.014 eV (0.6% of their mean size) from canonical CCSD(T) on average, and at most 0.04 eV (3%), and bound every complex a little too weakly.", "charges_and_bond_orders": "Charges, Wiberg's bond orders (both in intrinsic atomic orbitals) and frontier levels are ωB97M-V's in SMD. Atoms are numbered by their lines in that point's own structure, and angles are in degrees.", "free_energies": "A free energy adds to each method's energy the zero-point and thermal terms of a rigid rotor and harmonic oscillator, with Grimme's free-rotor entropy for soft modes, at 1 mol/L. Each state is the lowest arrangement that was found for it, with no symmetry number or entropy of conformers, so values are for one bond. Changes of conformer and of hydrogen bonds, the moves of protons away from an intermediate's centre or within the reactants' and products' complexes, and a metal's uptake of water are all taken to be fast.", "barriers_and_rates": "The barrier is the largest rise in free energy along the path, from the separate reactants, their complex, or any intermediate that is reached before that rise's top. B3LYP-D4, with estimated thermal terms, judges which minima off the path are so reached. But where such a minimum seemed deep enough to raise the barrier, and its way in lay within about 30 kJ/mol of that top, ωB97M-V at 25 °C settles it for all methods. Every method's barrier is along the path that is lowest by ωB97M-V, which needn't be its own lowest. Rates are Eyring's, with no tunnelling or recrossing. The continuum is that of pure water at 25 °C at every temperature, which is a rough stand-in for a hot or concentrated bath, and its own entropy is counted in the energy. Bringing molecules together costs a gas's entropy here, so a barrier from the separate reactants probably grows too fast with temperature, by roughly 15 kJ/mol in 100 K, and these rates give no reliable activation energy."}, "known_errors": "These calculations missed their check against measurements, in every method. On 31 measured rates of molecules in water, ωB97M-V's barriers are 13 kJ/mol (17%) off on average, which is over a hundredfold in rate. It orders 49 of 53 clearly different pairs of molecules' rates rightly, but its differences are about as far off as the measured ones are large. Against 19 etch rates of Si, Ge and their compounds, each taken as one site's barrier, it's 27 kJ/mol (30%) off, and orders only 16 of 21 clear pairs rightly, so it doesn't predict selectivities. Its 22 activation energies are 30 kJ/mol (51%) too low on average. No molecule tested an oxidation, fluoride's attack on Si, or any bond of Si or Ge but Si–O, and nothing tested HfO₂, ZrO₂, a low-k film or any III–V compound but AlN. For metals, ωB97M-V's barriers are 15 kJ/mol (29%) too low on average for eight exchanges on dissolved Al and Ga. Against nine etch rates of metals' oxides they are 44 (54%) too low, and order only 8 of 14 clear pairs rightly. In our own tests, three new searches in place of the one, with an earlier and less thorough way of following them up, moved 102 barriers by 4 kJ/mol (6%) on average, 13 of them by over 10, and by at most 26. Converging and vibrating the structures again in a triple-zeta basis on every atom moved 21 smaller cases' barriers by 1.2 kJ/mol (1.4%) on average, and by at most 4. The forces leave out the grid's response. Adding it, on a finer grid, moved 34 structures' free energies by 0.3 kJ/mol on average (0.4% of a typical barrier), and by at most 3.", "separate_reactants": {"about": "The zero of every level is the cluster alone at 1 mol/L, and the etchant together with its waters at 1 mol/L, each in the continuum. Its metal has taken up no more water there, so the other levels include any that it then binds.", "cluster": {"centre": "Al2", "centre's_charge": 1.51, "centre's_neighbours": [{"atoms": "Al2–O5", "group": "O(Si), which leaves", "length_ang": 1.773, "bond_order": 0.53, "charge": -1.09, "hydrogen_bonds_accepted": 0}, {"atoms": "Al2–O1", "group": "OH", "length_ang": 1.759, "bond_order": 0.62, "charge": -1.0, "hydrogen_bonds_accepted": 0, "angle_from_the_leaving_atom": 112}, {"atoms": "Al2–O3", "group": "OH", "length_ang": 1.759, "bond_order": 0.62, "charge": -1.0, "hydrogen_bonds_accepted": 0, "angle_from_the_leaving_atom": 113}, {"atoms": "Al2–O4", "group": "OH", "length_ang": 1.779, "bond_order": 0.57, "charge": -0.96, "hydrogen_bonds_accepted": 1, "angle_from_the_leaving_atom": 101}], "highest_filled_eV": -10.406, "lowest_empty_eV": 0.567}, "etchant_with_its_waters": {"molecules": "H₂O₂ + 3 H₂O", "highest_filled_eV": -10.452}}, "mechanism": "binding first: the metal takes a new group, beside its waters or in place of one, and the bond breaks afterwards", "lowest_path_found": [{"point": "the reactants' complex", "molecules": "AlSiH₆O₇⁻ + H₂O₂ + 3 H₂O", "free_energy_at_25_C_kJ_per_mol": {"ωB97M-V": -0.3, "PBE0-D3(BJ)": -10.2, "r²SCAN-D4": -14.4, "LC-ωPBE-D3(BJ)": -0.4, "ωB97M-V in C-PCM": -12.0}, "energy_without_thermal_terms_by_ωB97M-V_kJ_per_mol": -71.6, "centre": "Al6", "centre's_charge": 1.53, "centre's_neighbours": [{"atoms": "Al6–O5", "group": "O(Si), which leaves", "length_ang": 1.748, "bond_order": 0.57, "charge": -1.07, "hydrogen_bonds_accepted": 0}, {"atoms": "Al6–O7", "group": "OH", "length_ang": 1.783, "bond_order": 0.53, "charge": -0.91, "hydrogen_bonds_accepted": 2, "angle_from_the_leaving_atom": 108}, {"atoms": "Al6–O8", "group": "OH", "length_ang": 1.774, "bond_order": 0.57, "charge": -0.93, "hydrogen_bonds_accepted": 1, "angle_from_the_leaving_atom": 105}, {"atoms": "Al6–O9", "group": "OH", "length_ang": 1.755, "bond_order": 0.64, "charge": -0.99, "hydrogen_bonds_accepted": 0, "angle_from_the_leaving_atom": 113}]}, {"point": "saddle 1", "what": "Between the two ends of its descents, Al6–O10 forms and H16 moves from O10 to O3.", "unstable_mode_per_cm": "628i", "that_mode_mostly_changes": ["O3–H16", "O10–H16"], "free_energy_at_25_C_kJ_per_mol": {"ωB97M-V": 53.1, "PBE0-D3(BJ)": 50.7, "r²SCAN-D4": 36.4, "LC-ωPBE-D3(BJ)": 53.8, "ωB97M-V in C-PCM": 51.5}, "energy_without_thermal_terms_by_ωB97M-V_kJ_per_mol": -4.4, "centre": "Al6", "centre's_charge": 1.45, "centre's_neighbours": [{"atoms": "Al6–O5", "group": "O(Si), which leaves", "length_ang": 1.779, "bond_order": 0.54, "charge": -1.09, "hydrogen_bonds_accepted": 0}, {"atoms": "Al6–O7", "group": "OH₂", "length_ang": 1.954, "bond_order": 0.34, "charge": -0.74, "hydrogen_bonds_accepted": 0, "angle_from_the_leaving_atom": 89}, {"atoms": "Al6–O8", "group": "OH", "length_ang": 1.791, "bond_order": 0.56, "charge": -0.98, "hydrogen_bonds_accepted": 1, "angle_from_the_leaving_atom": 122}, {"atoms": "Al6–O9", "group": "OH", "length_ang": 1.763, "bond_order": 0.63, "charge": -0.99, "hydrogen_bonds_accepted": 0, "angle_from_the_leaving_atom": 123}, {"atoms": "Al6–O10", "group": "OH(O)", "length_ang": 2.1, "bond_order": 0.3, "charge": -0.46, "hydrogen_bonds_accepted": 0, "angle_from_the_leaving_atom": 85}], "other_changing_bonds": [{"atoms": "O3–H16", "length_ang": 1.263, "bond_order": 0.38}, {"atoms": "O10–H16", "length_ang": 1.176, "bond_order": 0.45}], "other_imaginary_modes_counted_as_real_per_cm": ["59i"]}, {"point": "intermediate 1", "what": "an intermediate with the bond whole, and a new group other than water on the metal", "molecules": "AlSiH₆O₈⁻ + 4 H₂O", "free_energy_at_25_C_kJ_per_mol": {"ωB97M-V": 8.9, "PBE0-D3(BJ)": 1.7, "r²SCAN-D4": -4.4, "LC-ωPBE-D3(BJ)": 13.3, "ωB97M-V in C-PCM": -3.5}, "energy_without_thermal_terms_by_ωB97M-V_kJ_per_mol": -63.7, "centre": "Al6", "centre's_charge": 1.51, "centre's_neighbours": [{"atoms": "Al6–O5", "group": "O(Si), which leaves", "length_ang": 1.746, "bond_order": 0.57, "charge": -1.07, "hydrogen_bonds_accepted": 0}, {"atoms": "Al6–O7", "group": "OH", "length_ang": 1.75, "bond_order": 0.65, "charge": -0.99, "hydrogen_bonds_accepted": 0, "angle_from_the_leaving_atom": 108}, {"atoms": "Al6–O9", "group": "OH", "length_ang": 1.761, "bond_order": 0.58, "charge": -0.95, "hydrogen_bonds_accepted": 1, "angle_from_the_leaving_atom": 109}, {"atoms": "Al6–O10", "group": "O(O)", "length_ang": 1.817, "bond_order": 0.48, "charge": -0.58, "hydrogen_bonds_accepted": 1, "angle_from_the_leaving_atom": 108}]}, {"point": "saddle 2", "what": "Between the two ends of its descents, H21 moves from O12 to O5 and H24 moves from O7 to O12.", "unstable_mode_per_cm": "332i", "that_mode_mostly_changes": ["O5–H21", "O12–H21"], "free_energy_at_25_C_kJ_per_mol": {"ωB97M-V": 72.2, "PBE0-D3(BJ)": 61.5, "r²SCAN-D4": 43.5, "LC-ωPBE-D3(BJ)": 70.9, "ωB97M-V in C-PCM": 61.9}, "energy_without_thermal_terms_by_ωB97M-V_kJ_per_mol": 2.7, "centre": "Al6", "centre's_charge": 1.44, "centre's_neighbours": [{"atoms": "Al6–O5", "group": "O(Si), which leaves", "length_ang": 1.95, "bond_order": 0.37, "charge": -0.98, "hydrogen_bonds_accepted": 1}, {"atoms": "Al6–O7", "group": "OH", "length_ang": 1.819, "bond_order": 0.52, "charge": -0.93, "hydrogen_bonds_accepted": 1, "angle_from_the_leaving_atom": 88}, {"atoms": "Al6–O8", "group": "OH", "length_ang": 1.86, "bond_order": 0.49, "charge": -0.96, "hydrogen_bonds_accepted": 1, "angle_from_the_leaving_atom": 173}, {"atoms": "Al6–O9", "group": "OH", "length_ang": 1.802, "bond_order": 0.56, "charge": -0.93, "hydrogen_bonds_accepted": 1, "angle_from_the_leaving_atom": 89}, {"atoms": "Al6–O11", "group": "O(O)", "length_ang": 1.886, "bond_order": 0.44, "charge": -0.53, "hydrogen_bonds_accepted": 2, "angle_from_the_leaving_atom": 83}], "other_changing_bonds": [{"atoms": "O5–H21", "length_ang": 1.32, "bond_order": 0.31}, {"atoms": "O7–H24", "length_ang": 1.558, "bond_order": 0.18}, {"atoms": "O12–H21", "length_ang": 1.124, "bond_order": 0.51}, {"atoms": "O12–H24", "length_ang": 1.031, "bond_order": 0.65}]}, {"point": "intermediate 2", "what": "an intermediate with the bond whole, and a new group other than water on the metal", "molecules": "AlSiH₈O₉⁻ + 3 H₂O", "free_energy_at_25_C_kJ_per_mol": {"ωB97M-V": 54.3, "PBE0-D3(BJ)": 49.7, "r²SCAN-D4": 35.6, "LC-ωPBE-D3(BJ)": 56.8, "ωB97M-V in C-PCM": 42.3}, "energy_without_thermal_terms_by_ωB97M-V_kJ_per_mol": -21.2, "centre": "Al6", "centre's_charge": 1.46, "centre's_neighbours": [{"atoms": "Al6–O5", "group": "OH(Si), which leaves", "length_ang": 2.092, "bond_order": 0.27, "charge": -0.86, "hydrogen_bonds_accepted": 0}, {"atoms": "Al6–O7", "group": "OH", "length_ang": 1.789, "bond_order": 0.58, "charge": -0.95, "hydrogen_bonds_accepted": 1, "angle_from_the_leaving_atom": 84}, {"atoms": "Al6–O8", "group": "OH", "length_ang": 1.834, "bond_order": 0.52, "charge": -0.96, "hydrogen_bonds_accepted": 1, "angle_from_the_leaving_atom": 173}, {"atoms": "Al6–O9", "group": "OH", "length_ang": 1.791, "bond_order": 0.55, "charge": -0.93, "hydrogen_bonds_accepted": 1, "angle_from_the_leaving_atom": 85}, {"atoms": "Al6–O11", "group": "O(O)", "length_ang": 1.865, "bond_order": 0.45, "charge": -0.54, "hydrogen_bonds_accepted": 2, "angle_from_the_leaving_atom": 81}]}, {"point": "saddle 3", "what": "Between the two ends of its descents, Al6–O5 breaks.", "unstable_mode_per_cm": "77i", "that_mode_mostly_changes": ["O5–Al6"], "free_energy_at_25_C_kJ_per_mol": {"ωB97M-V": 52.1, "PBE0-D3(BJ)": 50.3, "r²SCAN-D4": 39.8, "LC-ωPBE-D3(BJ)": 56.6, "ωB97M-V in C-PCM": 43.2}, "energy_without_thermal_terms_by_ωB97M-V_kJ_per_mol": -16.2, "note": "By ωB97M-V, with the thermal terms, it lies under a neighbouring minimum, and so is no barrier from that side.", "centre": "Al6", "centre's_charge": 1.47, "centre's_neighbours": [{"atoms": "Al6–O5", "group": "OH(Si), which leaves", "length_ang": 2.523, "bond_order": 0.15, "charge": -0.88, "hydrogen_bonds_accepted": 0}, {"atoms": "Al6–O7", "group": "OH", "length_ang": 1.776, "bond_order": 0.58, "charge": -0.94, "hydrogen_bonds_accepted": 1, "angle_from_the_leaving_atom": 79}, {"atoms": "Al6–O8", "group": "OH", "length_ang": 1.774, "bond_order": 0.57, "charge": -0.93, "hydrogen_bonds_accepted": 1, "angle_from_the_leaving_atom": 80}, {"atoms": "Al6–O9", "group": "OH", "length_ang": 1.789, "bond_order": 0.54, "charge": -0.9, "hydrogen_bonds_accepted": 2, "angle_from_the_leaving_atom": 79}, {"atoms": "Al6–O11", "group": "O(O)", "length_ang": 1.834, "bond_order": 0.5, "charge": -0.62, "hydrogen_bonds_accepted": 0, "angle_from_the_leaving_atom": 176}]}, {"point": "the products' complex", "molecules": "AlH₄O₅⁻ + SiH₄O₄ + 3 H₂O", "free_energy_at_25_C_kJ_per_mol": {"ωB97M-V": 28.6, "PBE0-D3(BJ)": 21.4, "r²SCAN-D4": 14.9, "LC-ωPBE-D3(BJ)": 31.6, "ωB97M-V in C-PCM": 19.3}, "energy_without_thermal_terms_by_ωB97M-V_kJ_per_mol": -35.9, "centre": "Al6", "centre's_charge": 1.52, "centre's_neighbours": [{"atoms": "Al6–O5", "group": "OH(Si), which leaves", "length_ang": 4.74, "bond_order": 0, "charge": -0.96, "hydrogen_bonds_accepted": 0}, {"atoms": "Al6–O7", "group": "OH", "length_ang": 1.775, "bond_order": 0.54, "charge": -0.9, "hydrogen_bonds_accepted": 2}, {"atoms": "Al6–O8", "group": "OH", "length_ang": 1.746, "bond_order": 0.66, "charge": -0.98, "hydrogen_bonds_accepted": 0}, {"atoms": "Al6–O9", "group": "OH", "length_ang": 1.755, "bond_order": 0.59, "charge": -0.94, "hydrogen_bonds_accepted": 1}, {"atoms": "Al6–O10", "group": "O(O)", "length_ang": 1.814, "bond_order": 0.47, "charge": -0.57, "hydrogen_bonds_accepted": 1}]}], "barrier": {"at_25_C_kJ_per_mol": {"ωB97M-V": 72.5, "PBE0-D3(BJ)": 71.7, "r²SCAN-D4": 57.9, "LC-ωPBE-D3(BJ)": 71.2, "ωB97M-V in C-PCM": 73.8}, "range_over_the_methods_kJ_per_mol": 15.9, "that_range_as_percent_of_ωB97M-V's_barrier": 22, "by_ωB97M-V_it_runs": "from the reactants' complex to saddle 2", "its_parts_by_ωB97M-V_kJ_per_mol": {"energy_in_a_vacuum": 71.1, "the_continuum": 3.2, "zero_point_energy": -8.0, "thermal_enthalpy": -5.4, "minus_T_times_entropy": 11.6}, "the_same_rise_by_the_structures'_B3LYP-D4_kJ_per_mol": 73.8}, "rates": [{"celsius": 25, "barrier_by_ωB97M-V_kJ_per_mol": 72.5, "log10_of_the_rate_per_second_with_1_mol_per_L_of_etchant": {"ωB97M-V": 0.1, "PBE0-D3(BJ)": 0.2, "r²SCAN-D4": 2.6, "LC-ωPBE-D3(BJ)": 0.3, "ωB97M-V in C-PCM": -0.1}}, {"celsius": 80, "barrier_by_ωB97M-V_kJ_per_mol": 85.8, "log10_of_the_rate_per_second_with_1_mol_per_L_of_etchant": {"ωB97M-V": 0.2, "PBE0-D3(BJ)": 1.8, "r²SCAN-D4": 4.0, "LC-ωPBE-D3(BJ)": 0.4, "ωB97M-V in C-PCM": 1.7}}], "net_reaction": {"about": "That bond's reaction with the neutral reagent, between separate molecules in the continuum with no explicit water, each at 1 mol/L but for water, which is pure. Against eight measured equilibria, ωB97M-V's net reactions are 28 kJ/mol (109%) too favourable for the four in which HF replaces a borate's OH, and 6 (47%) off on average for the rest.", "smiles": "OO + [OH][Al-]([OH])([OH])[O][Si](O)(O)O >> O[O][Al-]([OH])([OH])[OH] + O[Si](O)(O)O", "free_energy_at_25_C_kJ_per_mol": {"ωB97M-V": 28.8, "PBE0-D3(BJ)": 31.7, "r²SCAN-D4": 28.8, "LC-ωPBE-D3(BJ)": 31.6, "CCSD(T)": 28.8, "ωB97M-V in C-PCM": 34.4}, "energy_without_thermal_terms_by_ωB97M-V_kJ_per_mol": 41.0}, "other_saddles_or_held_points": {"about": "These are the structures' own B3LYP-D4 energies, with no thermal terms, above the reactants' complex. None is on the paths above.", "list": [{"between": ["intermediate 1", "an intermediate with the bond whole, and a new group other than water on the metal"], "is_a_saddle": true, "energy_kJ_per_mol": 64.1, "changing_bonds_ang": ["O–H 1.54", "O–H 1.09", "O–H 1.12", "O–H 1.30", "O–H 1.03", "O–H 1.39"]}, {"between": ["intermediate 2", "an intermediate with the bond whole, and a new group other than water on the metal"], "is_a_saddle": true, "energy_kJ_per_mol": 89.8, "changing_bonds_ang": ["O–H 1.49", "O–H 1.47", "O–H 1.05", "O–H 1.24", "O–H 1.05", "O–H 1.18"]}, {"between": ["the reactants' complex", "intermediate 2"], "is_a_saddle": true, "energy_kJ_per_mol": 90.8, "changing_bonds_ang": ["O–H 1.49", "O–H 1.49", "O–H 1.04", "O–H 1.20", "O–H 1.22", "O–H 1.04"]}]}, "starts_in_the_search": 9557, "series": ["[M(OH)₃–OSi(OH)₃]⁻, in which what changes is the element M", "[Al(OH)₃–OSi(OH)₃]⁻ with each etchant"], "structures_ang": {"the separate cluster": ["O 1.105 -1.327 -2.375", "Al 0.993 -0.065 -1.155", "O 2.656 0.481 -0.985", "O -0.158 1.234 -1.548", "O 0.311 -0.672 0.365", "Si -0.845 -0.169 1.360", "O -0.302 0.356 2.824", "O -1.900 -1.383 1.733", "O -1.627 1.117 0.699", "H 0.286 -1.773 -2.626", "H 2.823 1.187 -0.347", "H 0.060 1.892 -2.220", "H 0.039 -0.305 3.444", "H -2.213 -1.940 1.004", "H -1.228 1.368 -0.175"], "the reactants' complex": ["O -1.530 0.848 1.427", "Si -1.986 0.878 -0.155", "O -3.634 0.787 -0.142", "O -1.592 2.349 -0.763", "O -1.328 -0.324 -0.983", "Al 0.066 -1.315 -1.342", "O 0.574 -2.121 0.165", "O 1.302 -0.177 -1.910", "O -0.279 -2.595 -2.493", "O 0.963 2.374 -1.678", "O 1.936 2.796 -0.701", "O 1.119 1.754 1.608", "O -0.988 -1.629 2.302", "O 2.402 -0.673 1.549", "H -1.390 -0.060 1.817", "H -4.086 0.773 -0.998", "H -0.658 2.440 -1.082", "H 0.882 -3.035 0.093", "H 2.170 -0.509 -2.175", "H -0.450 -2.341 -3.409", "H 1.153 1.381 -1.797", "H 1.579 2.426 0.162", "H 1.592 0.885 1.627", "H 0.167 1.510 1.597", "H -1.763 -2.211 2.281", "H -0.435 -1.900 1.519", "H 2.460 -1.070 2.431", "H 1.755 -1.240 1.052"], "saddle 1": ["O -2.241 -1.271 1.017", "Si -0.836 -2.084 0.650", "O -0.706 -2.471 -0.917", "O -0.888 -3.414 1.635", "O 0.356 -1.067 1.031", "Al 1.230 0.109 0.021", "O 0.872 1.494 1.353", "O 0.427 0.974 -1.326", "O 2.967 0.376 0.162", "O 1.475 -1.489 -1.320", "O 1.576 -0.989 -2.676", "O -1.928 -0.436 -2.294", "O -1.778 1.343 1.843", "O 1.549 3.976 0.539", "H -3.093 -1.722 0.931", "H 0.429 -2.021 -1.240", "H -0.261 -4.127 1.445", "H 1.114 2.417 1.077", "H -0.460 0.662 -1.588", "H 3.515 -0.183 -0.403", "H -0.095 1.503 1.595", "H 1.166 -0.093 -2.542", "H -1.560 -1.233 -1.831", "H -2.769 -0.259 -1.847", "H -2.028 1.427 2.776", "H -2.017 0.420 1.594", "H 1.508 3.981 -0.431", "H 2.476 4.175 0.745"], "intermediate 1": ["O 2.539 0.634 -2.808", "Si 1.471 0.719 -1.559", "O 1.262 2.303 -1.194", "O 2.238 -0.061 -0.322", "O 0.082 -0.002 -1.918", "Al -0.977 -1.314 -1.463", "O -1.106 -2.405 -2.826", "O -0.333 -1.042 2.421", "O -2.497 -0.637 -0.887", "O -0.275 -2.125 0.003", "O 1.085 -2.568 -0.282", "O -0.252 2.686 1.017", "O 1.608 0.879 2.102", "O -2.145 0.822 1.371", "H 2.188 0.726 -3.706", "H 0.667 2.512 -0.430", "H 2.070 0.297 0.597", "H -1.670 -3.183 -2.729", "H 0.965 0.173 2.348", "H -3.273 -1.212 -0.850", "H -0.304 -1.522 1.544", "H 1.601 -1.724 -0.224", "H -0.573 3.556 1.298", "H -1.021 2.055 1.114", "H -0.453 -1.718 3.104", "H 1.037 1.639 1.857", "H -1.605 0.189 1.893", "H -2.330 0.324 0.531"], "saddle 2": ["O 0.039 2.095 2.170", "Si 0.747 0.619 2.155", "O -0.038 -0.456 3.112", "O 2.243 0.961 2.759", "O 0.825 -0.017 0.661", "Al -0.145 -1.404 -0.309", "O 1.383 -1.711 -1.246", "O -1.170 -2.546 -1.359", "O -0.470 -2.220 1.264", "O -2.225 -0.290 -1.861", "O -1.154 0.063 -0.933", "O 2.335 0.602 -1.119", "O 0.334 1.780 -2.360", "O -2.158 1.986 0.606", "H -0.794 2.158 1.632", "H -0.302 -1.255 2.559", "H 2.824 0.209 2.947", "H 1.272 -2.304 -2.001", "H -1.751 -3.162 -0.895", "H -1.076 -2.972 1.261", "H 1.706 0.461 -0.198", "H -2.073 -1.283 -1.886", "H 1.721 1.162 -1.687", "H 2.146 -0.364 -1.424", "H -0.270 1.185 -1.830", "H 0.142 2.679 -2.054", "H -1.816 1.265 0.004", "H -2.277 2.759 0.034"], "intermediate 2": ["O 0.493 -0.557 2.946", "Si 1.013 0.697 2.056", "O 2.517 1.202 2.458", "O 0.119 2.043 2.222", "O 0.980 0.136 0.489", "Al 0.027 -1.451 -0.485", "O 1.430 -1.366 -1.593", "O -0.998 -2.708 -1.343", "O 0.141 -2.290 1.093", "O -2.485 -0.618 -1.367", "O -1.301 -0.152 -0.653", "O 2.039 1.247 -1.631", "O -0.578 2.015 -2.119", "O -2.271 1.591 1.121", "H 0.301 -1.363 2.360", "H 3.218 0.539 2.539", "H -0.815 1.965 1.877", "H 1.384 -1.944 -2.366", "H -0.694 -3.008 -2.209", "H -0.354 -3.117 1.154", "H 1.441 0.696 -0.212", "H -2.197 -1.559 -1.552", "H 1.189 1.654 -1.923", "H 1.940 0.291 -1.880", "H -0.862 1.238 -1.569", "H -0.847 2.793 -1.608", "H -2.874 1.125 1.720", "H -1.956 0.900 0.474"], "saddle 3": ["O -2.852 2.210 -1.614", "Si -2.000 1.652 -0.326", "O -1.242 2.950 0.297", "O -3.071 0.919 0.667", "O -0.798 0.601 -0.726", "Al 1.406 0.258 0.453", "O 1.902 0.089 -1.244", "O 0.998 1.884 1.031", "O 0.450 -1.117 1.083", "O 3.543 -1.218 1.137", "O 2.983 0.111 1.378", "O -1.091 -2.063 -0.951", "O -1.804 -0.628 2.449", "O 0.990 -1.903 -2.779", "H -3.580 1.666 -1.947", "H -0.335 2.687 0.651", "H -2.667 0.343 1.375", "H 2.861 0.113 -1.366", "H 1.544 2.236 1.747", "H 0.979 -1.744 1.597", "H 4.233 -1.040 0.475", "H -1.052 -0.339 -0.926", "H -0.530 -1.936 -0.146", "H -0.430 -2.146 -1.677", "H -1.566 -0.129 3.245", "H -0.938 -0.803 1.982", "H 1.344 -1.139 -2.239", "H 0.723 -1.513 -3.625"], "the products' complex": ["O -1.720 1.467 -1.410", "Si -2.136 0.024 -0.769", "O -3.771 -0.088 -0.693", "O -1.522 -0.129 0.748", "O -1.722 -1.238 -1.712", "Al 1.790 1.448 -0.003", "O 1.065 0.356 1.194", "O 3.112 2.412 0.607", "O 2.101 0.438 -1.404", "O 0.513 2.608 -0.567", "O 0.078 3.357 0.605", "O 1.198 -2.405 1.088", "O -1.513 -2.674 1.848", "O 0.840 -1.936 -1.635", "H -0.873 1.907 -1.110", "H -4.255 0.639 -0.274", "H -0.556 0.081 0.916", "H 1.139 0.627 2.120", "H 3.872 1.955 0.990", "H 2.516 0.832 -2.183", "H 1.227 -1.421 1.167", "H 0.432 4.245 0.422", "H 0.968 -2.255 -0.711", "H 0.292 -2.633 1.392", "H -1.632 -1.773 1.465", "H -2.002 -3.262 1.253", "H 1.319 -1.065 -1.636", "H -0.759 -1.519 -1.707"]}, "run_times": ["search by a learned potential (OrbMol-v2) plus a model of solvation (28 atoms): 502 s on 32 vCPUs (AMD EPYC).", "convergence of saddles, with the descents to their ends, by B3LYP-D4 in C-PCM water, in PySCF, 10 runs (28 atoms): 410 to 2,380 s each on 16 vCPUs (AMD EPYC, Intel Xeon).", "relaxation of the lowest candidates by B3LYP-D4 in C-PCM water, in PySCF, 5 runs (28 atoms): 52 to 523 s each on 16 vCPUs (AMD EPYC).", "search by a learned potential (OrbMol-v2) plus a model of solvation, 5 runs (13 to 28 atoms): 121 to 1,768 s each on 16 vCPUs (AMD EPYC, Intel Xeon).", "vibrations by B3LYP-D4 in C-PCM water, in PySCF, 7 runs (28 atoms): 482 to 1,075 s each on 32 vCPUs (AMD EPYC, Intel Xeon).", "def2-TZVPD single points in PySCF, in four functionals in SMD water, and in ωB97M-V also in C-PCM and a vacuum, 12 runs (28 atoms): 673 to 1,154 s each on 8 vCPUs (AMD EPYC, Intel Xeon).", "relaxation of the lowest candidates by B3LYP-D4 in C-PCM water, in PySCF (15 atoms): 170 s on 8 vCPUs (AMD EPYC).", "vibrations by B3LYP-D4 in C-PCM water, in PySCF (15 atoms): 213 s on 16 vCPUs (AMD EPYC).", "relaxation of the lowest candidates by B3LYP-D4 in C-PCM water, in PySCF, 4 runs (4 to 13 atoms): 19 to 130 s each on 4 vCPUs (AMD EPYC).", "vibrations by B3LYP-D4 in C-PCM water, in PySCF, 4 runs (4 to 13 atoms): 13 to 184 s each on 4 vCPUs (AMD EPYC, Intel Xeon).", "search by a learned potential (OrbMol-v2) plus a model of solvation, 3 runs (4 to 10 atoms): 60 to 270 s each on 4 vCPUs (AMD EPYC).", "def2-TZVPD single points in PySCF, in four functionals in SMD water, and in ωB97M-V also in C-PCM and a vacuum, 5 runs (4 to 15 atoms): 22 to 252 s each on 4 vCPUs (AMD EPYC, Intel Xeon)."]}